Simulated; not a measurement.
{"formula": "Sr3Ga4O9", "space_group": "P-1", "property": "Bader charges", "method": {"name": "r²SCAN, with Bader's analysis of the density", "program": "our DFT code", "known_error": "In our tests on over 100 crystals, our DFT code's and VASP's mean charges of an element differed by 0.01 e in the median, and by about 0.3 e at most, in perchlorates, where our DFT code's match a calculation with all the electrons."}, "notes": ["A Bader charge is not an oxidation state: in a salt it's usually smaller, and in an alloy it also counts how the atoms share the space.", "Our own script averages the atoms' charges, and gives any maximum of the density on a bond between two like atoms of a non-metal or metalloid to those atoms.", "The remaining notes are on the crystal's structure and ground state.", "The gap in r²SCAN is typically 20 to 30% too narrow, by our tests."], "values": {"mean_charges_e": {"Sr": 1.64, "Ga": 1.88, "O": -1.38}, "mean_basin_volumes_Å3": {"Sr": 18.2, "Ga": 9.0, "O": 16.8}}, "structure": {"cell": {"a": 6.753, "b": 8.036, "c": 9.719, "alpha": 85.11, "beta": 72.59, "gamma": 74.34}, "sites": [["Sr", "2i", 0.0589, 0.0523, 0.1887], ["Sr", "2i", 0.1852, 0.5687, 0.1771], ["Sr", "2i", 0.3129, 0.2151, 0.4609], ["Ga", "2i", 0.2511, 0.7498, 0.4433], ["Ga", "2i", 0.3356, 0.5515, 0.7335], ["Ga", "2i", 0.3907, 0.1707, 0.8005], ["Ga", "2i", 0.4388, 0.8052, 0.9189], ["O", "2i", 0.0197, 0.8169, 0.3759], ["O", "2i", 0.2063, 0.3733, 0.7627], ["O", "2i", 0.2168, 0.7409, 0.6383], ["O", "2i", 0.2425, 0.0155, 0.8984], ["O", "2i", 0.2921, 0.2426, 0.2028], ["O", "2i", 0.3012, 0.6359, 0.9123], ["O", "2i", 0.377, 0.5223, 0.3711], ["O", "2i", 0.4106, 0.8009, 0.1142], ["O", "2i", 0.4366, 0.8975, 0.3849]], "relaxed_in": "r²SCAN", "starting_structure": "a calculated one from the Materials Project"}, "ground_state": {"method": "r²SCAN", "program": "our DFT code", "energy_above_hull_meV_per_atom": 0, "magnetic_order": "none"}, "run_times": {"this_property": ["Our DFT code, r²SCAN single point with Bader charges (32 atoms, 90 k-points): 15 s on 16 vCPUs (AMD EPYC)."]}}